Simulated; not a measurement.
{"formula": "Y3(BO3)S3", "space_group": "P-1", "property": "band gap under pressure", "method": {"name": "r²SCAN, from cells of slightly less and more volume with the shape and atoms relaxed, at 0 K", "program": "dft", "known_error": "In our tests of r²SCAN on nine mostly stiff crystals without moments, the gap's dE/d ln V was on average 1.0 eV from the measured one and its dE/dP 7 meV per GPa, though a soft crystal's error per GPa can be many times that."}, "notes": ["The remaining notes are on the crystal's structure and ground state.", "The gap in r²SCAN is typically 20 to 30% too narrow, by our tests."], "values": {"gap_slope_with_pressure_meV_per_GPa": -21.5, "gap_slope_with_log_volume_eV": 2.16, "least_direct_gap_slope_with_log_volume_eV": 2.06, "hydrostatic_bulk_modulus_GPa": 101}, "structure": {"cell": {"a": 3.924, "b": 7.533, "c": 11.094, "alpha": 91.28, "beta": 91.25, "gamma": 90.41}, "sites": [["Y", "2i", 0.2307, 0.1287, 0.1784], ["Y", "2i", 0.2269, 0.7364, 0.5064], ["Y", "2i", 0.2633, 0.64, 0.1483], ["B", "2i", 0.3912, 0.0616, 0.6466], ["O", "2i", 0.2655, 0.1333, 0.5424], ["O", "2i", 0.277, 0.9006, 0.6865], ["O", "2i", 0.3182, 0.8625, 0.3021], ["S", "2i", 0.2376, 0.1257, 0.9178], ["S", "2i", 0.2511, 0.4425, 0.3601], ["S", "2i", 0.2528, 0.6164, 0.8954]], "relaxed_in": "r²SCAN", "starting_structure": "a guess, made by putting other elements into another crystal's structure, and relaxing or resizing it with learned potentials"}, "ground_state": {"method": "r²SCAN", "program": "dft", "energy_above_hull_meV_per_atom": 15, "band_gap_eV": 1.95, "magnetic_order": "none"}, "notes_on_the_results": {"notes": ["With 2% less and more volume (steps of 0.02 in ln V), and the shape and atoms relaxed, the pressure changes by +2.10 and −1.92 GPa, which is a bulk modulus of 101 GPa. Each 1% of volume changes a by 0.35%, b by 0.34% and c by 0.31%, and the angles too.", "The r²SCAN gap changes by −45 meV when squeezed and by +41 meV when stretched, so dE/d ln V is 2.16 eV and dE/dP is −21.5 meV per GPa.", "The least direct gap changes by −43 meV when squeezed and by +39 meV when stretched, so its dE/d ln V is 2.06 eV and its dE/dP is −20.5 meV per GPa."]}, "run_times": {"this_property": ["r²SCAN relaxation in a fixed cell, 9 runs (20 atoms, 120 k-points): from 26 s (3 steps) to 45 s (5 steps) on 16 vCPUs, summing to 5.3 min.", "r²SCAN single point with band energies, 3 runs (20 atoms, 30 k-points): from 9 s (bands at 42 k-points) to 10 s (bands at 61 k-points) on 16 vCPUs (AMD EPYC), summing to 29 s.", "Together these used 93 vCPU-minutes."]}}